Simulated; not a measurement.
{"formula": "SrCdBiF", "space_group": "P4/nmm", "property": "refractive index and optical absorption", "method": {"name": "r²SCAN+rVV10 by independent particles, moved to HSE06's gap, without excitons, local fields, phonons or spin–orbit coupling", "program": "dft", "known_error": "In our test on PbTe, whose gap spin–orbit coupling nearly closes, this method falsely made it a solar cell of 28% efficiency."}, "notes": ["If p, d or f levels of Bi form a band edge, spin–orbit coupling mixes them, which can shrink the spread between polarisations.", "The onsets share the error of HSE06's gap. In our tests on 56 compounds of Tl, Pb or Bi, HSE06 without spin–orbit coupling missed the measured gap by 0.5 eV on average, and was usually too wide.", "The remaining notes are on the crystal's structure and ground state.", "The ground state's two gaps alone don't show whether spin–orbit coupling has inverted the bands.", "Without spin–orbit coupling, the gap in r²SCAN+rVV10 of a compound of Pb, Bi or Po can be far wider than the real one, as it is in PbTe and Bi₂Te₃.", "With spin–orbit coupling a gap in r²SCAN+rVV10 is usually too narrow, unless the bands are inverted, so it needn't be nearer the real one than the gap without."], "caution": "Some of these results are doubtful; see the notes after them.", "values": {"refractive_index_at_long_wavelengths": 3.25, "electronic_permittivity": 10.6, "refractive_index_at_589_nm": 4.24, "refractive_index_at_589_nm_by_polarisation": {"across c": 4.53, "along c": 3.6}, "birefringence_at_long_wavelengths": 0.288, "birefringence_at_589_nm": 0.933, "abbe_number": null, "onset_of_direct_absorption_at_1_per_μm_eV": 1.08, "onset_above_band_gap_eV": 0.06, "onset_of_direct_absorption_at_10_per_μm_eV": 2.12, "direct_absorption_at_589_nm_per_μm": 9.3, "efficiency_of_an_ideal_solar_cell_0.5_μm_thick_by_direct_absorption_percent": 29.1}, "structure": {"origin_choice": 2, "cell": {"a": 4.501, "c": 9.521}, "sites": [["Sr", "2c", 0.25, 0.25, 0.3746], ["Cd", "2a", 0.75, 0.25, 0], ["Bi", "2c", 0.25, 0.25, 0.7956], ["F", "2b", 0.75, 0.25, 0.5]], "relaxed_in": "r²SCAN+rVV10", "starting_structure": "a calculated one from the Alexandria database"}, "ground_state": {"method": "r²SCAN+rVV10", "program": "dft", "energy_above_hull_meV_per_atom": 12, "magnetic_order": "none"}, "notes_on_the_results": {"notes": ["Spin–orbit coupling takes much of HSE06's gap, so this spectrum, which lacks it, may be far from the real one.", "Every transition is moved up by 0.14 eV, which makes the least direct gap 1.04 eV, as in HSE06. The band gap in HSE06 is 1.02 eV, and without phonons nothing is absorbed between the two.", "The transition across r²SCAN+rVV10's least direct gap, at Γ, is allowed: its Kane energy 2|p|²/m is 5.55 eV, as a mean over polarisations (8.3 across c and 0.00 along c). That is summed over the 2 transitions within about 0.03 eV of the lowest.", "Some polarisation reaches 1 per μm at 1.06 eV, and at 2.01 eV all of them do, a spread of 0.94 eV. By axis, it is first reached at 1.06 eV across c and 2.01 eV along c.", "Up to 8 eV, the mean ε₂, smoothed by 0.1 eV, has peaks of 10 at 2.3 eV and 29 at 3.8 eV.", "Light of 589 nm lies above the direct gap, so the index there is the real part of a complex one, which we haven't tested and which can change fast with the wavelength. The mean index doesn't rise from 656 nm to 486, where it is 3.85 and 3.52, so it has no Abbe number.", "Sunlight (AM1.5G) offers 47.1 mA/cm² above the band gap of 1.02 eV, of which a film 500 nm thick on a mirror, with no reflection at its front, absorbs 43.3. With only the radiative loss of a perfect absorber with that gap, a film's efficiency would be 29.1%.", "Spin–orbit coupling, which is left out, narrows the least direct gap by 0.61 eV, and may move the onsets by as much. The absorption at 589 nm could then be much stronger. A solar cell's efficiency could be far from this one.", "Spin–orbit coupling may invert these bands, which would make this spectrum's edge false."]}, "run_times": {"this_property": ["HSE06 single point with band energies (8 atoms, 72 k-points, bands at 2 k-points): 29 s on 16 vCPUs (Intel Xeon).", "r²SCAN+rVV10 single point with independent-particle optics (8 atoms, 192 k-points, 48-point k-mesh for the optics, 98 bands, k·p interpolation between the k-points): 46 s on 4 vCPUs (Intel Xeon).", "r²SCAN+rVV10 single point with independent-particle optics (8 atoms, 192 k-points, 1 k-point for the optics, 23 empty bands): 36 s on 4 vCPUs (Intel Xeon).", "Together these used 13 vCPU-minutes."]}}